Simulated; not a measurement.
{"formula": "KCr5S8", "space_group": "C2/m", "property": "effective masses", "method": {"name": "r²SCAN without spin–orbit coupling or phonons, as the bare bands' conductivity masses, averaged over each edge's carriers at 300 K", "program": "The DFT code and BoltzTraP2 26.3.1", "known_error": "We have no test on magnets, whose masses depend strongly on the functional."}, "notes": ["A carrier's mass is the harmonic mean over directions.", "The distance to the next band is the least at one k-point, among the states within 0.1 eV of the edge.", "The moments are held in their order, which a real crystal may have lost at 300 K. Another order, even of nearly the same energy, can halve or double a heavy mass.", "Values are capped at 50 mₑ. A heavier mass is only rough, and the interpolation's noise can make it far too light.", "The remaining notes are on the crystal's structure and ground state.", "r²SCAN can choose the wrong magnetic order, or give one to a crystal that really has none."], "caution": "Some of these results are doubtful; see the notes after them.", "values": {"electron_mass_mₑ": 2.0, "electron_masses_by_direction_mₑ": {"at 23° from [101]": 0.94, "along b": 2.3, "at 16° from [10−1]": "over 50"}, "electron_density_of_states_mass_mₑ": 3.7, "effective_density_of_conduction_states_at_300_K_per_cm3": 1.8e+20, "distance_to_the_next_conduction_band_of_its_spin_eV": 0.05, "hole_mass_mₑ": 1.6, "hole_masses_by_direction_mₑ": {"at 14° from [10−1]": 0.69, "along b": 2.2, "at 25° from [101]": "over 50"}, "hole_density_of_states_mass_mₑ": 2.4, "effective_density_of_valence_states_at_300_K_per_cm3": 9.3e+19, "distance_to_the_next_valence_band_of_its_spin_eV": 0.27}, "structure": {"cell": {"a": 17.772, "b": 3.489, "c": 8.675, "beta": 105.01}, "sites": [["K", "2a", 0, 0, 0], ["Cr", "2d", 0, 0.5, 0.5], ["Cr", "4i", 0.1571, 0, 0.4785], ["Cr", "4i", 0.2051, 0, 0.8327], ["S", "4i", 0.0746, 0, 0.6541], ["S", "4i", 0.2616, 0, 0.345], ["S", "4i", 0.3293, 0, 0.0141], ["S", "4i", 0.4145, 0, 0.675]], "relaxed_in": "r²SCAN", "starting_structure": "a measured one from the Crystallography Open Database"}, "ground_state": {"method": "r²SCAN", "program": "dft", "energy_above_hull_meV_per_atom": 0, "magnetic_order": "antiferromagnetic"}, "notes_on_the_results": {"notes": ["Electrons: 0.94 mₑ at 23° from [101], 2.34 along b and 56 at 16° from [10−1], with a harmonic mean of 1.99. Their density-of-states mass, with all bands and valleys, is 3.70 mₑ. At the edge's own wavevector, the next band of its spin lies 0.27 eV higher. Among the states within 0.1 eV of the edge, that vertical distance falls to about 0.05 eV.", "Holes: 0.69 mₑ at 14° from [10−1], 2.25 along b and 82 at 25° from [101], with a harmonic mean of 1.58. Their density-of-states mass, with all bands and valleys, is 2.40 mₑ. At the edge's own wavevector, the next band of its spin lies 0.37 eV lower. Among the states within 0.1 eV of the edge, that vertical distance falls to about 0.27 eV.", "The gap of these bands, 1.07 eV, is well under HSE06's, 1.89, but HSE06 can overstate the gaps of such compounds, so either may be the nearer.", "The magnetic cell is twice as large as the crystal's primitive cell. That folds the bands, so the next band can be the same one, brought from another wavevector.", "The remaining notes are on the crystal's structure and ground state.", "Against the structure on which the magnetic orders were first compared, the lowest one's relaxation strains the crystal by up to 1.4% and shifts atoms by up to 0.09 Å.", "Without a U, the gap in r²SCAN of a compound with moments on an open d shell can be several times too narrow."]}, "run_times": {"this_property": ["r²SCAN single point with band energies, 6 runs (28 atoms, 96 k-points, spin-polarised): from 21 s (bands at 1 k-point) to 1.9 min (bands at 320 k-points) on 16 vCPUs (AMD EPYC), summing to 7.5 min.", "BoltzTraP2, band interpolation and Boltzmann transport (28 atoms, 16 bands, 467 irreducible k-points): 5 s on 4 vCPUs (AMD EPYC).", "Together these used 2.0 vCPU-hours."]}}